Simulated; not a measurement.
{"formula": "PbZrO3", "space_group": "Pbam", "property": "a dopant's or impurity's charge states, levels and formation energy", "of": {"defect": "interstitial Ru"}, "series": ["Guests between the atoms in PbZrO3 (Pbam)", "Ru between the atoms in different crystals"], "results": {"r²SCAN": {"method": {"name": "r²SCAN supercell at one k-point, searched from several starting structures in PBEsol, corrected for its size, and set against HSE06's band edges, with the energies of the states that are stable or nearly so from a larger supercell of 160 atoms", "program": "VASP 6.6.1 for the supercells and the alignment of the band edges, and our DFT code for the host's permittivities, gap in HSE06 and competing phases, with our own scripts for the search, the relaxations and the size correction", "known_error": "As it's run here, against 10 measured levels of interstitials (all in Si or Ge), this method was 0.08 eV off on average, or 7% of the gap (18% at worst), where guessing mid-gap is 27% off. Any that it didn't find in the gap (2) count as at its edge. That passed our mark. As it's run here, against 33 measured levels of 4d and 5d metals on a site (21 in Si or Ge), this method was 0.18 eV off on average, or 14% of the gap (35% at worst), and mostly too high, where guessing mid-gap is 26% off. Any that it didn't find in the gap (5) count as at its edge. That passed our mark. The tests of the method as it's run here weren't blind: the calculation, and our rules for which values count, were refined after results on those cases had been seen, though nothing was fitted to them. Formation energies were checked only for 8 interstitial 3d metals in Si, and were 0.43 eV (16%) from measured ones on average, and mostly too low.", "formation_energies": "They are VASP's, all lowered by 0.11 eV, which is our DFT code's difference from it on single points at a charge of +2, each with its own elements. That is because VASP's PAW files here are lighter. At a charge of +5 the shifted energy still lies about 0.11 eV above our DFT code's."}, "values": {"host_band_gap_in_HSE06_eV": 3.85, "stable_charges": [5, 4, 2, 1, 0, -2, -4], "further_charges_may_be_stable": true, "transition_levels": [{"charges": "+5/+4", "above_valence_band_eV": 0.94, "below_conduction_band_eV": 2.92}, {"charges": "+4/+2", "above_valence_band_eV": 1.35, "below_conduction_band_eV": 2.51}, {"charges": "+2/+1", "above_valence_band_eV": 2.06, "below_conduction_band_eV": 1.8}, {"charges": "+1/0", "above_valence_band_eV": 2.5, "below_conduction_band_eV": 1.36}, {"charges": "0/-2", "above_valence_band_eV": 3.15, "below_conduction_band_eV": 0.71}, {"charges": "-2/-4", "above_valence_band_eV": 3.69, "below_conduction_band_eV": 0.17}], "formation_energy_with_fermi_level_at_valence_band_top_eV": {"+5": -5.05, "+4": -4.12, "+3": -2.76, "+2": -1.43, "+1": 0.63, "0": 3.13, "-1": 6.59, "-2": 9.41, "-3": 13.25, "-4": 16.79}, "formation_energy_with_fermi_level_in_mid_gap_eV": 2.43, "growth_for_these_energies": {"favours_the_defect": "most", "chemical_potentials_from_elements_at_0_K_eV": {"Ru": 0.0}, "in_equilibrium_with": ["elemental Ru"]}, "unpaired_electrons": {"+5": 3, "+4": null, "+2": 0, "+1": 1, "0": 0, "-2": 0, "-4": 0}, "capture_of_a_carrier": {"charge_before": 1, "captures": "hole", "zero_phonon_line_eV": 2.05, "relaxation_energy_eV": 0.62, "mean_phonon_energy_meV": 47, "huang_rhys_factor": 13.1, "classical_barrier_to_nonradiative_capture_eV": 0.84, "emission_peak_if_radiative_eV": 1.44, "emission_width_at_300_K_eV": 0.47}}, "bader_charges": {"method": "Bader's partition of r²SCAN's density in our DFT code, on VASP's structures and spins, in units of e. They are usually much smaller than formal charges.", "by_the_cell's_charge": {"+5": {"guest": 1.55, "nearest_neighbours": [{"element": "O", "count": 4, "mean_charge": -1.15, "in_the_perfect_crystal": -1.35}]}, "+4": {"guest": 1.33, "nearest_neighbours": [{"element": "O", "count": 4, "mean_charge": -1.21, "in_the_perfect_crystal": -1.35}]}, "+2": {"guest": 0.7, "nearest_neighbours": [{"element": "O", "count": 4, "mean_charge": -1.28, "in_the_perfect_crystal": -1.35}]}, "+1": {"guest": 0.52, "nearest_neighbours": [{"element": "O", "count": 4, "mean_charge": -1.29, "in_the_perfect_crystal": -1.35}]}, "0": {"guest": 0.31, "nearest_neighbours": [{"element": "Pb", "count": 2, "mean_charge": 1.17, "in_the_perfect_crystal": 1.38}, {"element": "O", "count": 4, "mean_charge": -1.29, "in_the_perfect_crystal": -1.35}]}, "−2": {"guest": -0.36, "nearest_neighbours": [{"element": "Pb", "count": 2, "mean_charge": 1.03, "in_the_perfect_crystal": 1.38}, {"element": "O", "count": 3, "mean_charge": -1.29, "in_the_perfect_crystal": -1.35}]}, "−4": {"guest": -0.39, "nearest_neighbours": [{"element": "Pb", "count": 1, "mean_charge": 0.53, "in_the_perfect_crystal": 1.38}, {"element": "O", "count": 3, "mean_charge": -1.3, "in_the_perfect_crystal": -1.35}]}}}, "second_code": {"method": "Our DFT code repeated the stable states in r²SCAN as single points on VASP's structures and spins, with its own PAW files and its own energies of the elements. It then searched each for a lower electronic state, with the spin free and the atoms held. The structures, the band edges, any change in a larger supercell and any hydrogen-like estimate are taken from the first calculation, so those aren't checked.", "levels_above_valence_band": {"(+5/+4)": {"VASP_eV": 0.94, "dft_eV": 0.95, "difference_as_percent_of_the_gap": 0.4}, "(+4/+2)": {"VASP_eV": 1.35, "dft_eV": 1.39, "difference_as_percent_of_the_gap": 1.2}, "(+2/+1)": {"VASP_eV": 2.06, "dft_eV": 2.07, "difference_as_percent_of_the_gap": 0.3}, "(+1/0)": {"VASP_eV": 2.5, "dft_eV": 2.53, "difference_as_percent_of_the_gap": 0.8}, "(0/−2)": {"VASP_eV": 3.15, "dft_eV": 3.15, "difference_as_percent_of_the_gap": 0.0}, "(−2/−4)": {"VASP_eV": 3.69, "dft_eV": 3.69, "difference_as_percent_of_the_gap": 0.2}}, "formation_energy_from_the_elements_in_mid_gap": {"VASP_eV": 2.54, "dft_eV": 2.43, "difference_as_percent": -4.4}, "search_by_charge": {"+5": "It found no state more than 0.05 eV lower.", "+4": "It found no state more than 0.05 eV lower.", "+2": "It found no state more than 0.05 eV lower.", "+1": "It found no state more than 0.05 eV lower.", "0": "It found no state more than 0.05 eV lower.", "−2": "It found no state more than 0.05 eV lower.", "−4": "It found no state more than 0.05 eV lower."}}, "g0w0": {"method": "Our DFT code ran G₀W₀ from r²SCAN, without spin–orbit coupling, on the host's own cell, with a k-mesh of 3×2×2, and on the defect's closed shells, with the supercell's 80 sites and one k-point. A closed shell's quasiparticle gives the level with the atoms held, and our own code corrects that for the cell's size, taking its charge as a point. VASP's energy of the relaxation that follows is added where an electron leaves, and subtracted where one arrives. A level that takes several electrons at once is the mean of its steps. These levels weren't converged in the cell's size or checked against measurements, and a d or f level can depend strongly on the functional from which G₀W₀ starts.", "host's_gap_eV": 4.21, "levels": {"(+2/+1)": {"r²SCAN's_level_as_percent_of_HSE06's_gap": 53, "G₀W₀'s_level_above_its_valence_band_eV": 2.2, "as_percent_of_its_gap": 52, "steps": [{"from_charge": 2, "to_charge": 1, "G₀W₀'s_level_with_the_atoms_held_eV": 2.82, "r²SCAN's_relaxation_energy_eV": 0.58, "change_in_a_larger_supercell_eV": -0.04}]}, "(+1/0)": {"r²SCAN's_level_as_percent_of_HSE06's_gap": 65, "G₀W₀'s_level_above_its_valence_band_eV": 2.6, "as_percent_of_its_gap": 62, "steps": [{"from_charge": 0, "to_charge": 1, "G₀W₀'s_level_with_the_atoms_held_eV": 1.81, "r²SCAN's_relaxation_energy_eV": 0.73, "change_in_a_larger_supercell_eV": 0.05}]}, "(0/−2)": {"r²SCAN's_level_as_percent_of_HSE06's_gap": 82, "G₀W₀'s_level_above_its_valence_band_eV": 3.32, "as_percent_of_its_gap": 79, "steps": [{"from_charge": 0, "to_charge": -1, "G₀W₀'s_level_with_the_atoms_held_eV": 4.63, "r²SCAN's_relaxation_energy_eV": 0.93, "change_in_a_larger_supercell_eV": -0.01}, {"from_charge": -2, "to_charge": -1, "G₀W₀'s_level_with_the_atoms_held_eV": 2.09, "r²SCAN's_relaxation_energy_eV": 0.85, "change_in_a_larger_supercell_eV": 0.01}]}, "(−2/−4)": {"r²SCAN's_level_as_percent_of_HSE06's_gap": 96, "G₀W₀'s_level_above_its_valence_band_eV": 3.86, "as_percent_of_its_gap": 91, "steps": [{"from_charge": -2, "to_charge": -3, "G₀W₀'s_level_with_the_atoms_held_eV": 4.64, "r²SCAN's_relaxation_energy_eV": 0.49, "change_in_a_larger_supercell_eV": -0.09}, {"from_charge": -4, "to_charge": -3, "G₀W₀'s_level_with_the_atoms_held_eV": 3.18, "r²SCAN's_relaxation_energy_eV": 0.56, "change_in_a_larger_supercell_eV": -0.09}]}}}}, "HSE06": {"method": {"name": "HSE06 supercell at one k-point, with the atoms relaxed from where r²SCAN left them after a search in PBEsol, and corrected for its size, with r²SCAN's changes of energy in a larger supercell of 160 atoms", "program": "Our DFT code, after the semilocal runs in VASP 6.6.1, with our own scripts for the search, the relaxations and the size correction", "known_error": "As it's run here, against 9 measured levels of interstitials (all in Si or Ge), this method was 0.13 eV off on average, or 12% of the gap (28% at worst), where guessing mid-gap is 26% off. Any that it didn't find in the gap (2) count as at its edge. That missed our pass mark, since it lacked over a fifth of the levels. It gave no value for 1 more. As it's run here, against 33 measured levels of 4d and 5d metals on a site (21 in Si or Ge), this method was 0.12 eV off on average, or 10% of the gap (32% at worst), and mostly too high, where guessing mid-gap is 26% off. Any that it didn't find in the gap (6) count as at its edge. That passed our mark. The tests of the method as it's run here weren't blind: the calculation, and our rules for which values count, were refined after results on those cases had been seen, though nothing was fitted to them."}, "values": {"host_band_gap_eV": 3.93, "stable_charges": [5, 4, 3, 2, 1, 0, -2, -4], "further_charges_may_be_stable": true, "transition_levels": [{"charges": "+5/+4", "above_valence_band_eV": 0.69, "below_conduction_band_eV": 3.24}, {"charges": "+4/+3", "above_valence_band_eV": 1.21, "below_conduction_band_eV": 2.71}, {"charges": "+3/+2", "above_valence_band_eV": 1.52, "below_conduction_band_eV": 2.41}, {"charges": "+2/+1", "above_valence_band_eV": 2.09, "below_conduction_band_eV": 1.84}, {"charges": "+1/0", "above_valence_band_eV": 2.64, "below_conduction_band_eV": 1.28}, {"charges": "0/-2", "above_valence_band_eV": 3.26, "below_conduction_band_eV": 0.66}, {"charges": "-2/-4", "above_valence_band_eV": 3.7, "below_conduction_band_eV": 0.22}], "capture_of_a_carrier": {"charge_before": 1, "captures": "hole", "zero_phonon_line_eV": 2.09, "relaxation_energy_eV": 0.68, "mean_phonon_energy_meV": 50, "huang_rhys_factor": 13.7, "classical_barrier_to_nonradiative_capture_eV": 0.73, "emission_peak_if_radiative_eV": 1.41, "emission_width_at_300_K_eV": 0.5}}}, "DD-RSH-CAM": {"method": {"name": "DD-RSH-CAM supercell at one k-point, with the atoms relaxed from where r²SCAN left them after a search in PBEsol, and corrected for its size, with r²SCAN's changes of energy in a larger supercell of 160 atoms", "program": "Our DFT code, after the semilocal runs in VASP 6.6.1, with our own scripts for the search, the relaxations and the size correction", "known_error": "As it's run here, against 9 measured levels of interstitials (all in Si or Ge), this method was 0.23 eV off on average, or 20% of the gap (54% at worst), and mostly too high, where guessing mid-gap is 26% off. Any that it didn't find in the gap (2) count as at its edge. That missed our pass mark, since it lacked over a fifth of the levels. It gave no value for 1 more. As it's run here, against 31 measured levels of 4d and 5d metals on a site (21 in Si or Ge), this method was 0.17 eV off on average, or 13% of the gap (32% at worst), and mostly too high, where guessing mid-gap is 25% off. Any that it didn't find in the gap (6) count as at its edge. That passed our mark. It gave no value for 2 more. The tests of the method as it's run here weren't blind: the calculation, and our rules for which values count, were refined after results on those cases had been seen, though nothing was fitted to them."}, "values": {"stable_charges": null, "transition_levels": null}}}, "agreement": "The functionals r²SCAN and HSE06 agree that this defect can turn positive (a donor level) or negative (an acceptor level), but not on its charges: in r²SCAN it is stable at a charge of +5, +4, +2, +1, 0, −2 and −4; in HSE06 at +5, +4, +3, +2, +1, 0, −2 and −4. A level counts here however deep it is, and needn't dope the crystal. Further charges may be stable in each. The defect has no settled list of charges in DD-RSH-CAM. Of the levels that can be compared, (+5/+4) differs most: r²SCAN and HSE06 put it 24% and 18% of the way up their gaps, and differ by 6% of the gap. Levels that aren't settled in DD-RSH-CAM are left out of this comparison, and may differ more. These results aren't independent: the hybrids start from r²SCAN's structures and spins, or from each other's, and try no other charge, and r²SCAN takes HSE06's band edges. At a charge of +3 their spins differ, with a net moment of 1 μB in r²SCAN, 1 μB in HSE06 and 3 μB in DD-RSH-CAM.", "formation_energy_from_the_elements_in_mid_gap": {"about": "The guest comes from its element at 0 K, and any atom that it replaces returns to its own, so no compound limits their chemical potentials. The Fermi level is in the middle of HSE06's gap, and each method has its own lowest charge there. The elements have r²SCAN's structures and magnetic orders in each method, but for weak moments and moves worth under 0.05 eV, and any change that r²SCAN found in a larger supercell is added in each. Unless it's noted otherwise, the r²SCAN and rev-vdW-DF2 values are VASP's, shifted by our DFT code's difference from it on single points in r²SCAN. The HSE06 value comes from the same code and supercells as its levels, with no dispersion forces. The rev-vdW-DF2 value comes from single points in VASP on r²SCAN's structures and spins, at each charge within 0.5 eV of the lowest in r²SCAN. HSE06's and rev-vdW-DF2's formation energies haven't been checked against measurements. The charge in mid-gap is +2 in r²SCAN, +2 in HSE06, +1 in rev-vdW-DF2. HSE06's value rests on elemental Ru, and a hybrid is poorly suited to a metal with partly filled d bands.", "r²SCAN": {"program": "VASP, shifted towards our DFT code", "charge": 2, "energy_eV": 2.43}, "HSE06": {"program": "our DFT code", "charge": 2, "energy_eV": 1.95, "by_charge_with_fermi_level_at_valence_band_top_eV": {"+5": -5.39, "+4": -4.7, "+3": -3.49, "+2": -1.98, "+1": 0.11, "0": 2.75, "−2": 9.29, "−4": 16.69}}, "rev-vdW-DF2": {"program": "VASP, shifted towards our DFT code", "charge": 1, "energy_eV": 2.8}, "agreement": {"on_the_sign": "they agree", "spread_eV": 0.85, "spread_as_percent_of_the_mean_size": 36}}, "explaining_quantities": {"about": "These are for the first supercell, and the charges that came out stable, except those whose energy is only an estimate. Each functional relaxes from the last one's structure, and stops once it's predicted to gain under 8 meV more (16 in r²SCAN, after its first step), so distances may be a few hundredths of an Å off its own minimum, or still the last one's. One k-point can split bonds that should be equal, by as much as 6% for a soft centre in a narrow gap, and so a splitting of that size doesn't show a real distortion. A guest's move off its site may be false too. Orbitals are Kohn–Sham ones at the supercell's one k-point, which misses the band edges, and count from that functional's own valence-band top with no correction for the cell's charge, so they aren't transition levels. The nearest atoms needn't all be bonded.", "host_band_edges_on_r²SCAN's_structure_with_the_mean_potentials_aligned": {"r²SCAN": {"valence_band_top_eV": 0.0, "conduction_band_bottom_eV": 3.27}, "HSE06": {"valence_band_top_eV": -0.44, "conduction_band_bottom_eV": 3.41}}, "host_static_permittivity_in_r²SCAN_principal_values": [45.6, 101.4, 156.6], "r²SCAN": {"moments_and_shares": "within VASP's atomic spheres", "by_charge": {"+5": {"nearest_atoms_Å": {"O": [1.91, 1.93, 1.93, 1.95]}, "largest_move_of_a_host_atom_Å": 0.71, "the_cell's_moment_μB": 3, "moment_on_the_guest_μB": 1.98, "highest_filled_orbital": {"eV": -0.29, "percent_on_the_guest": 1}, "lowest_empty_orbital": {"eV": 0.96, "percent_on_the_guest": 62}}, "+4": {"is_settled": false, "nearest_atoms_Å": {"O": [1.91, 1.95, 2.04, 2.06]}, "largest_move_of_a_host_atom_Å": 0.67, "the_cell's_moment_μB": 2, "moment_on_the_guest_μB": 1.47, "highest_filled_orbital": {"eV": 0.43, "percent_on_the_guest": 62}, "lowest_empty_orbital": {"eV": 1.3, "percent_on_the_guest": 69}}, "+2": {"nearest_atoms_Å": {"O": [2.13, 2.13, 2.17, 2.17], "Pb": [2.63, 2.64]}, "largest_move_of_a_host_atom_Å": 0.32, "the_cell's_moment_μB": 0, "highest_filled_orbital": {"eV": 0.64, "percent_on_the_guest": 75}, "lowest_empty_orbital": {"eV": 1.95, "percent_on_the_guest": 49}}, "+1": {"nearest_atoms_Å": {"O": [2.15, 2.15, 2.19, 2.19], "Pb": [2.65, 2.65]}, "largest_move_of_a_host_atom_Å": 0.34, "the_cell's_moment_μB": 1, "moment_on_the_guest_μB": 0.6, "highest_filled_orbital": {"eV": 1.43, "percent_on_the_guest": 46}, "lowest_empty_orbital": {"eV": 2.38, "percent_on_the_guest": 51}}, "0": {"nearest_atoms_Å": {"O": [2.15, 2.16, 2.19, 2.2], "Pb": [2.61, 2.62]}, "largest_move_of_a_host_atom_Å": 0.41, "the_cell's_moment_μB": 0, "highest_filled_orbital": {"eV": 1.65, "percent_on_the_guest": 47}, "lowest_empty_orbital": {"eV": 3.69, "percent_on_the_guest": 35}}, "-2": {"nearest_atoms_Å": {"O": [2.13, 2.14, 2.27], "Pb": [2.58, 2.59]}, "largest_move_of_a_host_atom_Å": 0.61, "the_cell's_moment_μB": 0, "highest_filled_orbital": {"eV": 1.81, "percent_on_the_guest": 38}, "lowest_empty_orbital": {"eV": 3.67, "percent_on_the_guest": 13}}, "-4": {"nearest_atoms_Å": {"O": [2.14, 2.15, 2.35], "Pb": [2.6, 2.63]}, "largest_move_of_a_host_atom_Å": 0.96, "the_cell's_moment_μB": 0, "highest_filled_orbital": {"eV": 2.78, "percent_on_the_guest": 15}, "lowest_empty_orbital": {"eV": 3.71, "percent_on_the_guest": 4}}}}, "HSE06": {"moments_and_shares": "Hirshfeld's and Voronoi's, in our DFT code", "by_charge": {"+5": {"nearest_atoms_Å": {"O": [1.88, 1.9, 1.9, 1.92]}, "largest_move_of_a_host_atom_Å": 0.72, "the_cell's_moment_μB": 3, "moment_on_the_guest_μB": 1.97, "highest_filled_orbital": {"eV": -0.31, "percent_on_the_guest": 2}, "lowest_empty_orbital": {"eV": 1.74, "percent_on_the_guest": 25}}, "+4": {"nearest_atoms_Å": {"O": [1.88, 1.93, 2.01, 2.04]}, "largest_move_of_a_host_atom_Å": 0.67, "the_cell's_moment_μB": 2, "moment_on_the_guest_μB": 1.44, "highest_filled_orbital": {"eV": 0.02, "percent_on_the_guest": 44}, "lowest_empty_orbital": {"eV": 2.06, "percent_on_the_guest": 32}}, "+3": {"nearest_atoms_Å": {"O": [2.01, 2.01, 2.05, 2.06]}, "largest_move_of_a_host_atom_Å": 0.61, "the_cell's_moment_μB": 1, "moment_on_the_guest_μB": 0.77, "highest_filled_orbital": {"eV": 0.37, "percent_on_the_guest": 56}, "lowest_empty_orbital": {"eV": 2.58, "percent_on_the_guest": 39}}, "+2": {"nearest_atoms_Å": {"O": [2.12, 2.12, 2.15, 2.15], "Pb": [2.65, 2.65]}, "largest_move_of_a_host_atom_Å": 0.31, "the_cell's_moment_μB": 0, "highest_filled_orbital": {"eV": 0.3, "percent_on_the_guest": 61}, "lowest_empty_orbital": {"eV": 2.82, "percent_on_the_guest": 42}}, "+1": {"nearest_atoms_Å": {"O": [2.14, 2.14, 2.18, 2.18], "Pb": [2.67, 2.67]}, "largest_move_of_a_host_atom_Å": 0.34, "the_cell's_moment_μB": 1, "moment_on_the_guest_μB": 0.6, "highest_filled_orbital": {"eV": 1.53, "percent_on_the_guest": 39}, "lowest_empty_orbital": {"eV": 3.3, "percent_on_the_guest": 40}}, "0": {"nearest_atoms_Å": {"O": [2.14, 2.14, 2.18, 2.18], "Pb": [2.62, 2.62]}, "largest_move_of_a_host_atom_Å": 0.38, "the_cell's_moment_μB": 0, "highest_filled_orbital": {"eV": 1.88, "percent_on_the_guest": 39}, "lowest_empty_orbital": {"eV": 4.41, "percent_on_the_guest": 7}}, "-2": {"nearest_atoms_Å": {"O": [2.12, 2.12, 2.23], "Pb": [2.57, 2.59]}, "largest_move_of_a_host_atom_Å": 0.6, "the_cell's_moment_μB": 0, "highest_filled_orbital": {"eV": 2.12, "percent_on_the_guest": 29}, "lowest_empty_orbital": {"eV": 4.33, "percent_on_the_guest": 8}}, "-4": {"nearest_atoms_Å": {"O": [2.12, 2.13, 2.3], "Pb": [2.58, 2.62]}, "largest_move_of_a_host_atom_Å": 0.97, "the_cell's_moment_μB": 0, "highest_filled_orbital": {"eV": 3.04, "percent_on_the_guest": 10}, "lowest_empty_orbital": {"eV": 4.36, "percent_on_the_guest": 2}}}}, "DD-RSH-CAM": {"moments_and_shares": "Hirshfeld's and Voronoi's, in our DFT code", "by_charge": {"+5": {"is_settled": false, "nearest_atoms_Å": {"O": [1.86, 1.87, 1.9, 1.92]}, "largest_move_of_a_host_atom_Å": 0.69, "the_cell's_moment_μB": 3, "moment_on_the_guest_μB": 2.07, "highest_filled_orbital": {"eV": -0.49, "percent_on_the_guest": 2}, "lowest_empty_orbital": {"eV": 2.09, "percent_on_the_guest": 26}}, "+4": {"is_settled": false, "nearest_atoms_Å": {"O": [1.86, 1.92, 2.0, 2.03]}, "largest_move_of_a_host_atom_Å": 0.69, "the_cell's_moment_μB": 2, "moment_on_the_guest_μB": 1.53, "highest_filled_orbital": {"eV": -0.3, "percent_on_the_guest": 38}, "lowest_empty_orbital": {"eV": 2.56, "percent_on_the_guest": 33}}, "+3": {"is_settled": false, "nearest_atoms_Å": {"O": [1.91, 1.92, 2.02, 2.06]}, "largest_move_of_a_host_atom_Å": 0.77, "the_cell's_moment_μB": 3, "moment_on_the_guest_μB": 2.1, "highest_filled_orbital": {"eV": 0.74, "percent_on_the_guest": 25}, "lowest_empty_orbital": {"eV": 3.51, "percent_on_the_guest": 40}}, "+2": {"is_settled": false, "nearest_atoms_Å": {"O": [2.11, 2.11, 2.14, 2.14]}, "largest_move_of_a_host_atom_Å": 0.3, "the_cell's_moment_μB": 0, "highest_filled_orbital": {"eV": 0.04, "percent_on_the_guest": 59}, "lowest_empty_orbital": {"eV": 3.6, "percent_on_the_guest": 41}}, "+1": {"is_settled": false, "nearest_atoms_Å": {"O": [2.13, 2.13, 2.18, 2.18]}, "largest_move_of_a_host_atom_Å": 0.3, "the_cell's_moment_μB": 1, "moment_on_the_guest_μB": 0.65, "highest_filled_orbital": {"eV": 1.57, "percent_on_the_guest": 39}, "lowest_empty_orbital": {"eV": 4.18, "percent_on_the_guest": 33}}, "0": {"is_settled": false, "nearest_atoms_Å": {"O": [2.13, 2.13, 2.18, 2.18], "Pb": [2.62, 2.64]}, "largest_move_of_a_host_atom_Å": 0.32, "the_cell's_moment_μB": 0, "highest_filled_orbital": {"eV": 2.1, "percent_on_the_guest": 40}, "lowest_empty_orbital": {"eV": 4.95, "percent_on_the_guest": 6}}, "-2": {"is_settled": false, "nearest_atoms_Å": {"O": [2.1, 2.1, 2.22], "Pb": [2.58, 2.6]}, "largest_move_of_a_host_atom_Å": 0.56, "the_cell's_moment_μB": 0, "highest_filled_orbital": {"eV": 2.33, "percent_on_the_guest": 28}, "lowest_empty_orbital": {"eV": 4.83, "percent_on_the_guest": 5}}, "-4": {"is_settled": false, "nearest_atoms_Å": {"O": [2.11, 2.12, 2.3], "Pb": [2.58, 2.62]}, "largest_move_of_a_host_atom_Å": 0.96, "the_cell's_moment_μB": 0, "highest_filled_orbital": {"eV": 3.1, "percent_on_the_guest": 10}, "lowest_empty_orbital": {"eV": 4.79, "percent_on_the_guest": 2}}}}}, "structure": {"host": {"relaxed_in": "r²SCAN", "relaxed_by": "our DFT code", "cell": {"a": 5.916, "b": 11.826, "c": 8.22}, "sites": [["Pb", "4g", 0.2027, 0.1301, 0], ["Pb", "4h", 0.1936, 0.1242, 0.5], ["Zr", "8i", 0.2397, 0.3762, 0.2504], ["O", "4e", 0, 0, 0.2963], ["O", "4f", 0, 0.5, 0.2687], ["O", "4g", 0.1987, 0.9032, 0], ["O", "4h", 0.2235, 0.8446, 0.5], ["O", "8i", 0.0328, 0.2382, 0.2205]], "starting_structure": "a measured one from the Crystallography Open Database"}, "defect_in_r²SCAN": {"supercell_vectors_Å": [[-5.916, 0.0, 8.22], [5.916, 0.0, 8.22], [0.0, 11.826, 0.0]], "the_16_nearest_atoms_from_the_guest_by_charge_Å": {"+5": [["O", -1.35, 1.35, -0.11], ["O", 1.38, 1.34, -0.15], ["O", -1.38, -1.33, 0.21], ["O", 1.33, -1.42, 0.09], ["Pb", -0.44, -0.35, -2.6], ["Pb", -0.42, 0.03, 2.66], ["Zr", 3.06, -0.03, 0.04], ["Zr", -0.07, 3.12, 0.1], ["Zr", -0.07, -3.14, 0.0], ["Zr", -3.17, -0.04, 0.06], ["O", 0.07, 2.62, 2.12], ["O", -0.39, -2.7, -2.03], ["O", -2.8, -0.26, -2.04], ["O", -2.9, 0.26, 2.12], ["O", 3.08, 0.3, 2.09], ["O", 3.22, -0.32, -2.02]], "+4, not settled": [["O", -1.34, 1.35, -0.11], ["O", 1.33, -1.42, 0.1], ["O", -1.46, -1.41, 0.24], ["O", 1.47, 1.44, -0.17], ["Pb", -0.41, -0.3, -2.58], ["Pb", -0.41, 0.02, 2.62], ["Zr", 3.02, 0.0, 0.04], ["Zr", -0.05, 3.09, 0.1], ["Zr", -0.07, -3.11, 0.01], ["Zr", -3.14, -0.07, 0.06], ["O", 0.09, 2.63, 2.12], ["O", -0.38, -2.73, -2.03], ["O", -2.81, -0.24, -2.04], ["O", -2.92, 0.28, 2.12], ["O", 3.09, 0.29, 2.1], ["O", 3.24, -0.32, -2.02]], "+2": [["O", 0.0, 0.0, 2.13], ["O", 0.0, 0.0, -2.13], ["O", -1.39, -1.66, 0.0], ["O", 1.39, 1.66, 0.0], ["Pb", 1.99, -1.73, 0.0], ["Pb", -1.99, 1.73, 0.0], ["Zr", -1.47, -1.49, 2.09], ["Zr", 1.47, 1.49, 2.09], ["Zr", -1.47, -1.49, -2.09], ["Zr", 1.47, 1.49, -2.09], ["O", -3.02, -0.05, -1.69], ["O", 3.02, 0.06, 1.69], ["O", -3.03, -0.05, 1.69], ["O", 3.02, 0.06, -1.69], ["O", -0.21, -3.11, -2.33], ["O", -0.21, -3.11, 2.32]], "+1": [["O", 0.0, 0.0, -2.15], ["O", 0.0, 0.0, 2.15], ["O", 1.41, 1.67, 0.0], ["O", -1.41, -1.67, 0.0], ["Pb", 1.99, -1.75, 0.0], ["Pb", -1.99, 1.76, 0.0], ["Zr", -1.46, -1.48, -2.08], ["Zr", -1.46, -1.48, 2.08], ["Zr", 1.46, 1.48, -2.08], ["Zr", 1.46, 1.48, 2.08], ["O", -3.03, -0.04, -1.71], ["O", 3.03, 0.04, 1.71], ["O", -3.03, -0.04, 1.71], ["O", 3.03, 0.04, -1.71], ["O", -0.18, -3.1, -2.31], ["O", 0.18, 3.1, 2.31]], "0": [["O", 0.0, 0.0, -2.15], ["O", 0.0, 0.0, 2.16], ["O", 1.42, 1.68, 0.0], ["O", -1.42, -1.68, 0.0], ["Pb", 1.98, -1.71, 0.0], ["Pb", -1.98, 1.72, 0.0], ["Zr", -1.45, -1.48, 2.07], ["Zr", -1.45, -1.48, -2.07], ["Zr", 1.46, 1.48, -2.07], ["Zr", 1.46, 1.48, 2.07], ["O", 3.02, 0.01, 1.7], ["O", -3.02, -0.02, -1.71], ["O", 3.02, 0.01, -1.7], ["O", -3.02, -0.02, 1.71], ["O", -0.16, -3.09, -2.31], ["O", 0.18, 3.09, 2.31]], "-2": [["O", -0.13, -0.18, -2.12], ["O", -0.15, -0.16, 2.12], ["O", 1.47, 1.73, 0.0], ["Pb", -2.15, 1.44, 0.0], ["Pb", 1.64, -2.0, 0.0], ["Zr", 1.21, 1.39, -2.07], ["Zr", 1.21, 1.39, 2.07], ["Zr", -1.66, -1.57, -1.84], ["Zr", -1.67, -1.57, 1.84], ["O", -2.34, -2.35, 0.0], ["O", 2.94, 0.1, 1.95], ["O", 2.96, 0.12, -1.95], ["O", -3.21, -0.08, -1.68], ["O", -3.22, -0.09, 1.68], ["O", -0.14, 2.94, 2.35], ["O", -0.15, 2.92, -2.37]], "-4": [["O", -0.13, -0.07, 2.13], ["O", 0.01, -0.21, -2.14], ["O", 1.65, 1.68, 0.0], ["Pb", -2.12, 1.51, -0.01], ["Pb", 1.88, -1.84, -0.04], ["Zr", 1.41, 1.29, 2.05], ["Zr", 1.4, 1.31, -2.05], ["Zr", -1.45, -1.64, 1.8], ["Zr", -1.47, -1.64, -1.8], ["O", -2.1, -2.47, 0.01], ["O", 2.91, -0.24, 1.85], ["O", -3.02, -0.19, -1.84], ["O", 3.04, -0.08, -1.96], ["O", -3.17, -0.36, 1.87], ["O", 0.09, 2.89, -2.38], ["O", 0.21, 2.97, 2.3]]}}}, "notes": {"on all the methods": ["The perfect crystal gains by a distortion that a defect or a carrier set off in another calculation, so it is probably unstable at 0 K. These numbers count from the undistorted form, and a state whose cell has taken up that distortion comes out too low.", "Charges from +6 to −4 were calculated, in a supercell of 80 atoms whose images lie 10.1 Å apart. There, at one mean-value k-point, away from Γ, VASP relaxed 268 defect structures with PBEsol, and then, with r²SCAN, the best at each charge that the defect held. A relaxation stops, often at its first step in the second functional, once it is predicted to gain under 4 meV more in the first or 8 meV in the second (16 after its first step), and that gain is counted. One that runs out of steps may have up to 50 meV left. The size correction (after Kumagai and Oba) uses a static permittivity of 46 to 157 by axis. Of the structures in PBEsol, 120 began from random places, at charges of +5, +4, +3, +2, +1, 0, −1, −2, −3 and −4, and nine of these came to no usable end. Where PBEsol left other forms near the best there, the lowest few were relaxed in r²SCAN too. Last, seven in PBEsol began from the best structure of a nearby charge. That stage, with its finds carried to nearby charges, lowered the first supercell's own state by 0.05 eV at 0. Since the first supercell's size can decide between close structures, three more of them, at charges of +3, +2 and −4, were relaxed in r²SCAN in a larger one too. No clearly lower state came of that.", "Only its likeliest places and some random ones were calculated, so a lower one may have been missed.", "A guest that takes a host atom's site, and leaves that atom between the others, can count as this defect too, but the search often misses such forms. The values aren't compared with those of the two as separate defects, which may cost less.", "Every value leaves out spin–orbit coupling, which in r²SCAN narrows the host's gap by 0.29 eV (9%).", "The host was relaxed with its symmetry kept. On a coarser k-mesh that both codes took, VASP's gap with the supercell's PAW files differs from our DFT code's in HSE06 by +0.016 eV (+0.4%), and in DD-RSH-CAM by +0.048 eV (+1.1%). The conduction-band bottom is set by our DFT code's gap, so depths below it from VASP's cells would change by as much against VASP's own.", "DD-RSH-CAM's share of exact exchange comes from the electronic permittivity in r²SCAN, and wasn't made self-consistent. Fitted to the screening in the random-phase approximation on r²SCAN's bands, its inverse range is 1.36 Å⁻¹.", "The search can still miss a lower structure. In 91 settled defects of a random sample, twelve further random starting structures at each charge that they held lowered the least energy at some Fermi level by over 0.1 eV in 11, in r²SCAN's first supercell. The median of those falls was 0.4 eV (17% of the gap), and the largest 1.9 eV. Counting unstable charges too, 27 of 424 states fell by over 0.1 eV. This record's values include no such further random structures.", "At a charge of 0, the stage with random starts replaced the search's earlier state, for a gain of under 0.5 eV. That earlier state didn't go on to any larger supercell or hybrid, where it could be the lower. ", "To scale any error here, 0.1 eV is 2.6% of this crystal's gap in HSE06. The tests and other runs of ours that the methods' notes cite mostly used earlier builds of the programs."], "on r²SCAN": ["Aligned by the mean electrostatic potential, HSE06's valence-band top lies 0.45 eV below r²SCAN's, and its conduction-band bottom 0.14 eV above r²SCAN's, whose gap is 3.27 eV with the supercell's settings. Unless it is said below, a deep level stays put while those edges move, so its depth changes by that edge's shift.", "With r²SCAN, VASP also relaxed the states that are stable or nearly so in a larger supercell, of 160 atoms whose images lie 14.4 Å apart, and corrected them likewise. That changed their energies by −0.09 eV at +5, −0.13 eV at +4, −0.06 eV at +3, +0.03 eV at +2, −0.01 eV at +1, +0.04 eV at 0, +0.03 eV at −1, +0.04 eV at −2 and −0.13 eV at −4. One more state was run in that cell, but at a charge of −3, a carrier that was held in the first cell didn't stay localised there by our test, which can be too strict, so its energy is less sure. The results include those changes, while the structures and the relaxation that follows a capture are the first cell's. Any other charge takes the change of the nearest one that was repeated. Counting from the valence-band top, the first cell alone gave (+5/+4) at 0.98 eV; (+4/+2) at 1.26 eV; (+2/+1) at 2.10 eV; (+1/0) at 2.45 eV; (0/−2) at 3.14 eV; (−2/−4) at 3.77 eV.", "The level (+4/+2) takes more than one electron at once, but there the charge +3 lies 0.02 eV higher, so near that a negative U isn't shown. The level (0/−2) takes more than one electron at once (negative U), and there the charge −1 lies 0.32 eV higher. The level (−2/−4) takes more than one electron at once (negative U), and there the charge −3 lies 0.15 eV higher.", "At a charge of +2, it has 4 O at 2.13 to 2.17 Å. At a charge of +1, with one unpaired electron and 60% of the atoms' spin on one Ru, it has 4 O at 2.15 to 2.19 Å. At a charge of +4, with two unpaired electrons and 72% of the atoms' spin on one Ru, it has 4 O at 1.91 to 2.06 Å. At a charge of 0, it has 4 O at 2.15 to 2.20 Å and 2 Pb at 2.62 Å. At a charge of +5, with three unpaired electrons and 67% of the atoms' spin on one Ru, it has 4 O at 1.91 to 1.95 Å, and 2 Pb atoms have moved 0.6 to 0.7 Å away from it.", "At a charge of +1 the defect can capture a hole from the valence-band top, which frees 2.05 eV. The atoms then move, by 2.1 amu^½ Å in mass-weighted distance, and give 0.62 eV to phonons, so the emission peaks at 1.44 eV. Of that relaxation, 0.27 eV is the correction for the cell's size, mostly for the ions' polarisation beyond it. The motion and its forces are only those within the cell. By the forces that set off that motion, the phonons' mean energy is 47 meV, and so the Huang–Rhys factor is 13. That makes the band 0.40 eV wide at half its height in the cold, and 0.47 eV at 300 K. The two states' parabolas cross 0.84 eV up, which is the classical barrier to capture without light. Any error in HSE06's gap passes into these energies. Stiff modes rule the phonons' mean energy, so the Huang–Rhys factor is a lower bound. This isn't the light of a transition within Ru's own d or f shells, which wasn't calculated. The hole is taken from its band's edge, though by this method it first traps itself in this crystal, by perhaps 0.29 eV, which would lower the zero-phonon line by as much. In our tests of an earlier version of this method in GaN, emission peaks were 0.15 to 0.9 eV too low, or 4 to 26% of its gap.", "At a charge of −2 and −4 at least one starting structure didn't settle, or moved atoms too far out for this cell, and is left out. Where Ru has a partly filled d or f shell, its levels are less sure, since r²SCAN misplaces such a shell. The spin isn't settled, since in the first supercell, with four unpaired electrons the charge of +4 lies only about 0.07 eV higher than with two. That near the conduction-band bottom, and at so high a charge, (−2/−4) may not lie in the gap at all, given the error of the correction for the cell's size. At a charge of +5 the correction for the cell's size is 1.5 eV. It takes the charge as a point, and hasn't been tested here at so high a charge, so what rests on that state is less sure than usual. The search stops at a charge of −4, though the defect may have room for more electrons. So a level may be missing, and the formation energy too high where the Fermi level is high.", "With the Fermi level less than 1.03 eV above the valence-band top its energy is below zero, so it would form until it had pushed the Fermi level back.", "Its structure at a charge of −2 and −4 isn't described here, and may differ by bonds that are broken or made. In such a compound of Pb, HSE06's gap may be too wide as well as too narrow, and the levels' depths err with it. The edges' error also passes into the formation energies of charged states, and of those with a shallow or localised carrier.", "The chemical potentials rest on energies at 0 K in r²SCAN, by our DFT code, of the elements, the host and any competing phases, each relaxed within its symmetry and searched for lower magnetic states in small cells. Those phases were picked from lists of known and predicted crystals by earlier calculations and learned potentials' estimates, so one may have been missed. Unmeasured cells that seem to be only the host with a little of the guest weren't counted.", "Only the nearest neighbours are listed, so longer bonds may be left out."], "on HSE06": ["Our DFT code then relaxed the perfect cell and 13 of the defect's structures in HSE06, on the same lattice. The perfect cell's atoms moved by up to 0.05 Å, which gained 0.08 eV, and the defect's structures were given the same moves beforehand. The valence-band top and the gap of 3.92 eV are HSE06's by our DFT code for the crystal's own cell, whose atoms were relaxed likewise, but on a k-mesh and with its symmetry kept. That widened the gap by 0.07 eV.", "At each structure's end our DFT code searched for a lower electronic state, with the net spin free. The atoms were held in that search, so it can miss a state that is lower only once they have moved. For the states that count it found none more than 0.03 eV lower.", "With r²SCAN, VASP also relaxed the states that are stable or nearly so in a larger supercell, of 160 atoms whose images lie 14.4 Å apart, and corrected them likewise. That changed their energies by −0.09 eV at +5, −0.13 eV at +4, −0.06 eV at +3, +0.03 eV at +2, −0.01 eV at +1, +0.04 eV at 0, +0.03 eV at −1, +0.04 eV at −2 and −0.13 eV at −4. One more state was run in that cell, but at a charge of −3, a carrier that was held in the first cell didn't stay localised there by our test, which can be too strict, so its energy is less sure. HSE06 wasn't run in that cell, and its energies at those charges are given the same changes. Any other charge takes the change of the nearest one that was repeated.", "As the Fermi level rises through the gap, the defect's charge goes from +5 to +4, then +3, then +2, then +1, then 0, then −2, then −4. (+5/+4) lies 0.69 eV above the valence-band top and 3.24 eV below the conduction-band bottom. (+4/+3) lies 1.21 eV above the valence-band top and 2.71 eV below the conduction-band bottom. (+3/+2) lies 1.52 eV above the valence-band top and 2.41 eV below the conduction-band bottom. (+2/+1) lies 2.09 eV above the valence-band top and 1.84 eV below the conduction-band bottom. (+1/0) lies 2.64 eV above the valence-band top and 1.28 eV below the conduction-band bottom. (0/−2) lies 3.26 eV above the valence-band top and 0.66 eV below the conduction-band bottom. It takes more than one electron at once (negative U), and there the charge −1 lies 0.36 eV higher. (−2/−4) lies 3.70 eV above the valence-band top and 0.22 eV below the conduction-band bottom. It takes more than one electron at once (negative U), and there the charge −3 lies 0.17 eV higher.", "Counting from the valence-band top, the study from r²SCAN's energies, in HSE06's gap of 3.85 eV on r²SCAN's structure, has (+5/+4) at 0.93 eV; (+4/+2) at 1.35 eV; (+2/+1) at 2.05 eV; (+1/0) at 2.50 eV; (0/−2) at 3.14 eV; (−2/−4) at 3.69 eV.", "At a charge of +2, it has 4 O at 2.12 to 2.15 Å. At a charge of +3, with one unpaired electron and 73% of the atoms' spin on one Ru, it has 4 O at 2.01 to 2.06 Å. At a charge of +1, with one unpaired electron and 58% of the atoms' spin on one Ru, it has 4 O at 2.14 to 2.18 Å. At a charge of +4, with two unpaired electrons and 68% of the atoms' spin on one Ru, it has 4 O at 1.88 to 2.04 Å. At a charge of 0, it has 4 O at 2.14 to 2.18 Å.", "The defect's own relaxation in HSE06 gained 0.08 eV at +5, 0.08 eV at +4, 0.12 eV at +3, 0.06 eV at +2, 0.04 eV at +1, 0.04 eV at 0, 0.07 eV at −1, 0.08 eV at −2, 0.11 eV at −3 and 0.12 eV at −4.", "At a charge of +1 the defect can capture a hole from the valence-band top, which frees 2.09 eV. The atoms then move, by 2.3 amu^½ Å in mass-weighted distance, and give 0.68 eV to phonons, so the emission peaks at 1.41 eV. Of that relaxation, 0.29 eV is the correction for the cell's size, mostly for the ions' polarisation beyond it. The motion and its forces are only those within the cell. By the forces that set off that motion, the phonons' mean energy is 50 meV, and so the Huang–Rhys factor is 14. That makes the band 0.43 eV wide at half its height in the cold, and 0.50 eV at 300 K. The two states' parabolas cross 0.73 eV up, which is the classical barrier to capture without light. Any error in HSE06's gap passes into these energies. Stiff modes rule the phonons' mean energy, so the Huang–Rhys factor is a lower bound. This isn't the light of a transition within Ru's own d or f shells, which wasn't calculated. This hybrid's light, as it's calculated here, wasn't checked against measurement.", "At a charge of −2 and −4 at least one starting structure didn't settle, or moved atoms too far out for this cell, and is left out. Where Ru has a partly filled d or f shell, its levels are less sure, since its starting structures and spins come from semilocal functionals, and a hybrid too can misplace such a shell. That near the conduction-band bottom, and at so high a charge, (−2/−4) may not lie in the gap at all, given the error of the correction for the cell's size. At a charge of +5 the correction for the cell's size is 0.4 eV. It takes the charge as a point, and hasn't been tested here at so high a charge, so what rests on that state is less sure than usual. The search stops at a charge of −4, though the defect may have room for more electrons. So a level may be missing where the Fermi level is high.", "In such a compound of Pb, HSE06's gap may be too wide as well as too narrow, and the levels' depths err with it.", "Only the nearest neighbours are listed, so longer bonds may be left out."], "on DD-RSH-CAM": ["Our DFT code then relaxed the perfect cell and 13 of the defect's structures in DD-RSH-CAM, on the same lattice. The perfect cell's atoms moved by up to 0.17 Å, which gained 0.35 eV, and the defect's structures were given the same moves beforehand. The valence-band top and the gap of 4.42 eV are DD-RSH-CAM's by our DFT code for the crystal's own cell, whose atoms were relaxed likewise, but on a k-mesh and with its symmetry kept. That widened the gap by 0.08 eV. DD-RSH-CAM's share of exact exchange falls from 100% at short range to 18% at long range, which is the inverse of the crystal's electronic permittivity, and is half way between at 0.4 Å. Where a band edge is made of d levels whose shell isn't full, DD-RSH-CAM's gap can be far too wide: by 1 to 3 eV in the monoxides from MnO to NiO (Liu et al., 2020, J. Phys.: Condens. Matter 32, 015502). In our tests it is 0.7 eV too wide in TiO₂, whose shell is empty, and in LiCoO₂, whose cobalt has no moment, it is 6.5 eV where HSE06 gives 4.2.", "At each structure's end our DFT code searched for a lower electronic state, with the net spin free. The atoms were held in that search, so it can miss a state that is lower only once they have moved. For the states that count it found none more than 0.03 eV lower.", "With r²SCAN, VASP also relaxed the states that are stable or nearly so in a larger supercell, of 160 atoms whose images lie 14.4 Å apart, and corrected them likewise. That changed their energies by −0.09 eV at +5, −0.13 eV at +4, −0.06 eV at +3, +0.03 eV at +2, −0.01 eV at +1, +0.04 eV at 0, +0.03 eV at −1, +0.04 eV at −2 and −0.13 eV at −4. One more state was run in that cell, but at a charge of −3, a carrier that was held in the first cell didn't stay localised there by our test, which can be too strict, so its energy is less sure. DD-RSH-CAM wasn't run in that cell, and its energies at those charges are given the same changes. Any other charge takes the change of the nearest one that was repeated.", "Its levels in DD-RSH-CAM aren't settled, since the perfect crystal itself gains 0.34 eV in that hybrid, on r²SCAN's lattice, by the distortion that the defect sets off.", "Counting from the valence-band top, the study from r²SCAN's energies, in HSE06's gap of 3.9 eV, has (+5/+4) at 0.93 eV; (+4/+2) at 1.35 eV; (+2/+1) at 2.05 eV; (+1/0) at 2.50 eV; (0/−2) at 3.14 eV; (−2/−4) at 3.69 eV. That puts (+5/+4) 2.92 eV, (+4/+2) 2.51 eV, (+2/+1) 1.80 eV, (+1/0) 1.36 eV, (0/−2) 0.71 eV and (−2/−4) 0.17 eV below HSE06's conduction-band bottom.", "These further numbers aren't settled. By DD-RSH-CAM's own states, at +5, +4, +3, +2, +1, 0, −1, −2, −3 and −4, (+5/+4) lies 0.89 eV above the valence-band top, (+4/+3) lies 1.53 eV above the valence-band top, (+3/+2) lies 2.08 eV below the conduction-band bottom, (+2/+1) lies 1.95 eV below the conduction-band bottom, (+1/0) lies 1.19 eV below the conduction-band bottom, (0/−2) lies 0.72 eV below the conduction-band bottom and (−2/−4) lies 0.47 eV below the conduction-band bottom."]}, "run_times": ["HSE06 single point, with a search for lower states, in our DFT code (80 atoms): 17 s on one H100.", "HSE06 relaxation, with a search for lower states, in our DFT code (80 atoms): 17 s on one H200.", "HSE06 band edges of the host in our DFT code (40 atoms): 43 s on 16 vCPUs (AMD EPYC).", "HSE06 relaxation of the host's own cell in our DFT code (40 atoms): 519 s on 8 vCPUs (Intel Xeon).", "HSE06 band edges of the host in our DFT code (40 atoms): 272 s on 8 vCPUs (Intel Xeon).", "HSE06 relaxation, with a search for lower states, in our DFT code, 14 runs (80 to 81 atoms): 775 to 4,434 s each on 8 vCPUs (AMD EPYC, Intel Xeon).", "DD-RSH-CAM single point, with a search for lower states, in our DFT code (80 atoms): 790 s on 8 vCPUs (AMD EPYC).", "DD-RSH-CAM relaxation, with a search for lower states, in our DFT code, 15 runs (80 to 81 atoms): 965 to 24,448 s each on 8 vCPUs (AMD EPYC, Intel Xeon).", "DD-RSH-CAM band edges of the host in our DFT code (40 atoms): 105 s on 16 vCPUs (AMD EPYC).", "DD-RSH-CAM relaxation of the host's own cell in our DFT code (40 atoms): 431 s on 8 vCPUs (AMD EPYC).", "DD-RSH-CAM band edges of the host in our DFT code (40 atoms): 444 s on 8 vCPUs (Intel Xeon).", "HSE06 single point, with a search for lower states, in our DFT code (81 atoms): 497 s on 8 vCPUs (Intel Xeon).", "HSE06 single point of a reference in our DFT code (2 atoms): 45 s on 8 vCPUs (AMD EPYC).", "r²SCAN single point, with a search for lower states, in our DFT code, 8 runs (80 to 81 atoms): 71 to 236 s each on 8 vCPUs (AMD EPYC, Intel Xeon).", "r²SCAN single point of a reference in our DFT code (2 atoms): 10 s on 8 vCPUs (AMD EPYC).", "G₀W₀ of the host in our DFT code (40 atoms): 79 s on 16 vCPUs (AMD EPYC).", "G₀W₀ of a doped supercell in our DFT code, 4 runs (81 atoms): 107 to 309 s each on 16 vCPUs (AMD EPYC)."]}